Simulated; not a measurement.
{"formula": "Sr2Zn7Si", "space_group": "P-4m2", "property": "optical response and colour of a metal", "method": {"name": "r²SCAN", "program": "dft", "known_error": "In our tests on 21 metals, its reflectance near 633 nm missed the measured one by 4 percentage points in the median, but by 19 to 28 in copper, TiN and AuAl₂, and in an earlier test by 38 in VN."}, "notes": ["The spectrum is that of independent particles, without local fields or spin–orbit coupling. The free electrons' damping isn't calculated, but taken as 0.1 eV. The transitions between bands are smeared by 0.1 eV, and their lifetimes, which would smooth peaks and dips, are left out.", "A reflectance is a flat surface's at normal incidence, and the colour is that of its mirror reflection in daylight. They and ε are means over polarisations. The film is free-standing and has that mean ε, and the sunlight is AM1.5G. The sphere is far smaller than the wavelength, and a value for a range is a mean over photon energy. The dip is the lowest clear local minimum from 390 to 750 nm, and its place is only rough.", "The lowest plasmon is taken as the first energy at which ε₁ rises through zero with an ε₂ under 2, or under 5 if that zero is sharp. The strongest peak of energy loss can lie far higher. Over 8 eV ε₁ often grazes zero, so the plasmon can be many eV wide, and another zero could have counted. Its energy hasn't been tested against measurement."], "structure": {"cell": {"a": 4.267, "c": 10.801}, "sites": [["Sr", "2g", 0, 0.5, 0.252], ["Zn", "1a", 0, 0, 0], ["Zn", "1b", 0.5, 0.5, 0], ["Zn", "1c", 0.5, 0.5, 0.5], ["Zn", "2g", 0, 0.5, 0.6298], ["Zn", "2g", 0, 0.5, 0.869], ["Si", "1d", 0, 0, 0.5]], "relaxed_in": "r²SCAN", "starting_structure": "a calculated one from the Alexandria database"}, "values": {"unscreened_plasma_energy_of_free_electrons_eV": 5.41, "least_unscreened_plasma_energy_over_polarisations_eV": 3.86, "polarisation_of_plasmon_and_onset": "across c", "lowest_plasmon_eV": 11.61, "interband_onset_eV": null, "reflectance_percent": {"450 nm": 50, "550 nm": 66, "633 nm": 62, "650 nm": 61}, "permittivity_at_633_nm": {"ε1": -5.3, "ε2": 20}, "dip_in_reflectance": {"wavelength_nm": 440, "reflectance_percent": 49}, "interband_ε2": {"0.5 eV": 87, "0.75 eV": 47, "1 eV": 26, "1.25 eV": 19, "1.5 eV": 14, "2 eV": 20, "3 eV": 11, "5 eV": 4.9}, "plasmonic_quality_−ε1/ε2_at_633_nm": 0.27, "colour_CIELAB": {"L*": 84, "a*": -4, "b*": 11, "C*": 12}, "sunlight_absorbed_by_an_opaque_piece_percent": 31, "daylight_through_a_10_nm_film_percent": 27, "width_of_hyperbolic_range_eV": 0.0, "absorption_of_a_small_sphere_in_water_um2_per_um3": {"400 to 700 nm": 20, "700 to 1350 nm": 5.3}, "mean_interband_ε2_from_800_to_2500_nm": 35}, "ground_state": {"method": "r²SCAN", "program": "dft", "energy_above_hull_meV_per_atom": 83, "magnetic_order": "none"}, "notes_on_the_results": {"notes": ["The free electrons' plasma energy is 5.41 eV (6.0 across c and 3.9 along c). The plasmon is given for light polarised across c, where the crystal conducts best. With the transitions between bands, the lowest plasmon lies at 11.61 eV, where that polarisation's ε₁ rises through zero and ε₂, with the free electrons' part, is 0.62.", "Up to 8 eV, the mean ε₂ of the transitions between bands has local peaks of 20 at 2.0 eV and 11 at 3.2 eV. For light polarised across c, the ε₂ of the transitions between bands is already over 1 at 0.3 eV, the lowest energy that is looked at, so no onset is given. A clear window, in which it stays under 1 just above the plasmon, is looked for only where the plasmon lies under 5 eV.", "At 633 nm, depending on the polarisation, it reflects 60% across c and 66% along c, a contrast of 6 points.", "The absorption of a small sphere of it in water has no strong, clear peak between 0.5 and 5 eV, but rises to 109 μm² per μm³ by 5 eV. The sphere's plasmon needs ε₁ near −3.5 and a small ε₂.", "From 2.62 eV to 3.19 eV, ε₁ is negative for one polarisation and positive for another. But to count as hyperbolic it has to be larger in size than ε₂ in both, and no such range is 0.05 eV wide. Within that stretch it comes nearest at 2.84 eV, where ε is −5.4 + 11i across c and 2.6 + 9.1i along c."]}, "run_times": {"this_property": ["r²SCAN single point with independent-particle optics (10 atoms, 294 k-points, 147-point k-mesh for the optics, 124 bands, k·p interpolation between the k-points): 60 s on 4 vCPUs (AMD EPYC)."]}}